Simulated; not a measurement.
{"formula": "C9H7N3OS", "space_group": "P-1", "property": "Bader charges", "method": {"name": "r²SCAN+rVV10, with Bader's analysis of the density", "program": "our DFT code", "known_error": "In our tests on over 100 crystals, our DFT code's and VASP's mean charges of an element differed by 0.01 e in the median, and by about 0.3 e at most, in perchlorates, where our DFT code's match a calculation with all the electrons."}, "notes": ["Sites are numbered by element in the order of the structure's list, and are given only where an element's atoms differ by 0.05 e or more.", "A Bader charge is not an oxidation state: in a salt it's usually smaller, and in an alloy it also counts how the atoms share the space.", "Our own script averages the atoms' charges, and gives any maximum of the density on a bond between two like atoms of a non-metal or metalloid to those atoms.", "The remaining notes are on the crystal's structure and ground state.", "In a crystal of molecules, the gap in r²SCAN+rVV10 was typically 35 to 45% narrower than by G₀W₀ in our tests."], "values": {"mean_charges_e": {"C": 0.39, "H": 0.2, "O": -1.25, "N": -1.32, "S": 0.3}, "charges_of_unlike_sites_e": {"C1": 1.13, "C2": 0.57, "C3": -0.02, "C4": -0.22, "C5": 1.49, "C6": 0.57, "C7": 0.04, "C8": -0.03, "C9": -0.02, "H1": 0.07, "H2": 0.52, "H3": 0.06, "H4": 0.52, "H5": 0.07, "H6": 0.06, "H7": 0.1, "N1": -1.31, "N2": -1.36, "N3": -1.29}, "mean_basin_volumes_Å3": {"C": 9.3, "H": 5.5, "O": 16.7, "N": 15.8, "S": 24.6}}, "structure": {"cell": {"a": 6.599, "b": 7.873, "c": 9.298, "alpha": 70.05, "beta": 78.97, "gamma": 72.08}, "sites": [["C", "2i", 0.0086, 0.3848, 0.3276], ["C", "2i", 0.1443, 0.109, 0.8192], ["C", "2i", 0.2738, 0.0934, 0.6851], ["C", "2i", 0.2962, 0.3048, 0.1341], ["C", "2i", 0.3536, 0.3649, 0.2533], ["C", "2i", 0.3835, 0.2119, 0.8969], ["C", "2i", 0.4336, 0.2719, 0.0134], ["C", "2i", 0.4675, 0.1399, 0.658], ["C", "2i", 0.4756, 0.8011, 0.2348], ["H", "2i", -0.0057, 0.0695, 0.8463], ["H", "2i", 0.1871, 0.5217, 0.5038], ["H", "2i", 0.2229, 0.0452, 0.6054], ["H", "2i", 0.3071, 0.5939, 0.6233], ["H", "2i", 0.3266, 0.7624, 0.2522], ["H", "2i", 0.4282, 0.8683, 0.4462], ["H", "2i", 0.4085, 0.7079, 0.9949], ["O", "2i", 0.4624, 0.6322, 0.7409], ["N", "2i", 0.184, 0.4143, 0.3536], ["N", "2i", 0.1746, 0.5838, 0.588], ["N", "2i", 0.1958, 0.1675, 0.9222], ["S", "2i", 0.0312, 0.2936, 0.1731]], "relaxed_in": "r²SCAN+rVV10", "starting_structure": "a measured one from the Crystallography Open Database"}, "ground_state": {"method": "r²SCAN+rVV10", "program": "our DFT code", "energy_above_hull_meV_per_atom": 208, "magnetic_order": "none"}, "notes_on_the_results": {"notes": ["The basins leave out 2% of the cell, where the density is under 0.001 electrons per bohr³.", "The remaining notes are on the crystal's structure and ground state.", "Its volume ends 7% smaller than in the measured structure from which it began. The calculation leaves out thermal and zero-point expansion."]}, "run_times": {"this_property": ["Our DFT code, r²SCAN+rVV10 single point with Bader charges (42 atoms, 100 k-points): 35 s on 16 vCPUs (Intel Xeon)."]}}